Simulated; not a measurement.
{"formula": "La4Pt2In5", "space_group": "P2/m", "property": "electric field gradients and quadrupole couplings", "method": {"name": "r²SCAN", "program": "dft", "known_error": "These runs use's own PAW data, which differ from the ground state's."}, "notes": ["The gradients are for atoms at rest. Vzz is the tensor's principal value of largest size. A coupling is the size of eQVzz/h, for the isotope's tabulated quadrupole moment Q (Stone, IAEA, INDC(NDS)-0833, 2021). A site's number counts its element's sites in the structure's order.", "Spin–orbit coupling is left out, which can move the gradients at and beside Pt and In. In our tests it moved some heavy elements' by next to nothing, and Bi's in Bi₂Se₃ by over half.", "We haven't compared a gradient at Pt with measurement, so the known error doesn't cover it."], "values": {"sites": {"La1": {"Vzz_1e21_V_per_m2": -1.18, "asymmetry": 0.69, "isotope": "139La", "quadrupole_coupling_size_MHz": 5.86, "highest_NQR_line_MHz": 1.19}, "La2": {"Vzz_1e21_V_per_m2": -3.48, "asymmetry": 0.47, "isotope": "139La", "quadrupole_coupling_size_MHz": 17.3, "highest_NQR_line_MHz": 3.63}, "Pt": {"Vzz_1e21_V_per_m2": 34.8, "asymmetry": 0.35, "Vzz_axis": "along b"}, "In1": {"Vzz_1e21_V_per_m2": -16.5, "asymmetry": 0.61, "isotope": "115In", "quadrupole_coupling_size_MHz": 308, "highest_NQR_line_MHz": 49.7}, "In2": {"Vzz_1e21_V_per_m2": -10.8, "asymmetry": 0.44, "isotope": "115In", "quadrupole_coupling_size_MHz": 202, "highest_NQR_line_MHz": 33.2}, "In3": {"Vzz_1e21_V_per_m2": -9.22, "asymmetry": 0.49, "isotope": "115In", "quadrupole_coupling_size_MHz": 172, "highest_NQR_line_MHz": 28.1}}}, "structure": {"cell": {"a": 7.918, "b": 3.828, "c": 10.057, "beta": 94.46}, "sites": [["La", "2m", 0.2672, 0, 0.5539], ["La", "2m", 0.332, 0, 0.1412], ["Pt", "2n", 0.4286, 0.5, 0.3603], ["In", "1b", 0, 0.5, 0], ["In", "2n", 0.0477, 0.5, 0.3085], ["In", "2n", 0.3088, 0.5, 0.8437]], "relaxed_in": "r²SCAN", "starting_structure": "a calculated one from the Alexandria database"}, "ground_state": {"method": "r²SCAN", "program": "dft", "energy_above_hull_meV_per_atom": 84, "magnetic_order": "none"}, "notes_on_the_results": {"notes": ["By Löwdin's projections in the DFT code, Pt's d orbitals hold 8.99 electrons, and dxy + dx²−y² − (dxz + dyz)/2 − dz² is −0.01, with z along the axis of Vzz. These counts move charge from anions to cations, so they compare only between sites with like neighbours, and to about 0.03 electron. A positive imbalance makes Vzz more positive, but uneven p orbitals, which aren't counted, often outweigh it.", "The gradient at Pt is what is left of large parts that cancel.", "At La1, La2, In1, In2 and In3, a coarser mesh of k-points may change the gradient by up to a quarter, or by 0.04 × 10²¹ V/m² where it is small."]}, "run_times": {"this_property": ["r²SCAN single point with electric field gradients (11 atoms, 660 k-points): 1.7 min on 4 vCPUs (Intel Xeon).", "r²SCAN single point with electric field gradients on a coarser k-mesh as a check (11 atoms, 280 k-points): 93 s on 4 vCPUs (Intel Xeon).", "r²SCAN single point (11 atoms, 280 k-points): 10 s on 16 vCPUs (AMD EPYC).", "Together these used 16 vCPU-minutes."]}}